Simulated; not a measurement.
{"formula": "EuReH9", "space_group": "P6_3/mmc", "property": "band gap", "method": {"name": "HSE06, without phonons or spin–orbit coupling, but for the values that name the coupling", "program": "our DFT code", "known_error": "In our tests on three rock-salt chalcogenides of divalent europium, HSE06's gap was 1 to 1.5 eV narrower than the measured one, and we have no test on its other compounds."}, "notes": ["With divalent europium this gap depends on the code: VASP's is usually about 0.3 eV narrower than our DFT code's.", "That is with the moments along c, and is only an estimate, since a magnet's band edges may be other states in the two methods.", "The remaining notes are on the crystal's structure and ground state.", "r²SCAN can make the volume of a compound of divalent Eu 5% too small.", "r²SCAN puts europium's filled 4f states too high, so the real gap may be much wider than r²SCAN's.", "r²SCAN can choose the wrong magnetic order, or give one to a crystal that really has none."], "caution": "The crystal's structure or ground state is in some doubt; see the notes after the results.", "values": {"band_gap_eV": 2.45, "gap_type": "direct", "valence_top_at": "Γ", "conduction_bottom_at": "Γ", "least_direct_gap_eV": 2.45, "band_gap_with_spin_orbit_eV": 2.23}, "structure": {"cell": {"a": 4.94, "c": 9.091}, "sites": [["Eu", "2a", 0, 0, 0], ["Re", "2c", "1/3", "2/3", 0.25], ["H", "6h", 0.1396, 0.2792, 0.25], ["H", "12k", 0.4745, 0.949, 0.1183]], "relaxed_in": "r²SCAN", "starting_structure": "a guess, made by putting other elements into another crystal's structure, and relaxing or resizing it with learned potentials"}, "ground_state": {"method": "r²SCAN", "program": "our DFT code", "energy_above_hull_meV_per_atom": 0, "band_gap_eV": 0.59, "band_gap_with_spin_orbit_eV": 0.37, "magnetic_order": "ferromagnetic", "kind_of_order_is_decided_in_this_method": false}, "notes_on_the_results": {"notes": ["Both edges belong to the majority spin.", "The gap with spin–orbit coupling is HSE06's, less the 0.22 eV that the coupling takes from the gap in r²SCAN on this structure.", "The remaining notes are on the crystal's structure and ground state.", "The magnetic order is undecided, since the lowest states are too close to rank with confidence.", "The gap depends on the order: in r²SCAN and on the same k-points, another state, with opposed spins and no net moment, has a gap that is 0.13 eV wider."]}, "run_times": {"this_property": ["Our DFT code, HSE06 single point with band energies (22 atoms, 75 k-points, bands at 5 k-points, spin-polarised): 43 s on 16 vCPUs (Intel Xeon)."]}}